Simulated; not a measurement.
{"formula": "Ho(TeO3)Cl", "space_group": "Pnma", "property": "surface energy and band edges", "of": {"face": "(1 0 1)", "termination": "O, with Te at 0.82 Å and Cl at 1.16 Å beneath it as cut"}, "method": {"name": "r²SCAN on a slab, with HSE06 for the band edges that are marked so", "program": "our DFT code", "known_error": "In our tests on ten faces, ionisation energies were on average 0.4 eV off in HSE06 and 0.8 in r²SCAN, and up to 1.1 and 1.7 too low (MgO), and seven faces' affinities 0.3 and 0.4 eV off on average, and up to 0.9 and 1.2; the surface energy is untested."}, "notes": ["The band edges are the crystal's own, and leave out the face's states in the gap.", "The cut isn't flat, but goes round some atoms.", "The cut breaks 2.5 Ho–Cl (2.82 Å) and 2.5 Ho–O (2.17 Å) bonds per nm², for the two new faces together.", "The band edges leave out the 4f levels of Ho, which may really lie in the gap and set the ionisation energy or the affinity.", "The slab is bare and stoichiometric. A learned potential (PET-OMat) chose its cut and starting positions, from which r²SCAN relaxed it, with its middle held. A reconstruction may have been missed.", "The values leave out spin–orbit coupling.", "The remaining notes are on the crystal's structure and ground state.", "Ho is calculated as trivalent, with its 4f electrons held in the core, so their moment and levels are left out. Its PAW file is pslibrary's, regenerated with an added f projector that was set by agreement with VASP.", "The gap in r²SCAN is usually too narrow, but the 4f levels that are left out, above all Pr's and Tb's, can really lie inside a wide gap, and make the real one narrower still.", "The ground state's values with spin–orbit coupling are our DFT code's without it, plus the changes that VASP finds in r²SCAN, since our DFT code can't add it with our PAW files that hold 4f electrons in the core."], "values": {"surface_energy_J_per_m2": 0.55, "ionisation_energy_eV": 7.56, "electron_affinity_eV": 3.16, "ionisation_energy_hse06_eV": 8.13, "electron_affinity_hse06_eV": 2.83, "gap_at_face_eV": 3.69, "filled_surface_states_above_valence_top_eV": 0.71, "tensile_surface_stress_averaged_over_directions_N_per_m": 0.9, "outer_atoms_move_out_from_slab_middle_A": {"O": -0.26}}, "structure": {"cell": {"a": 7.381, "b": 6.936, "c": 9.04}, "sites": [["Ho", "4c", 0.0914, 0.25, 0.0362], ["Te", "4c", 0.1857, 0.25, 0.6306], ["Cl", "4c", 0.4239, 0.25, 0.1904], ["O", "4c", 0.2407, 0.25, 0.8299], ["O", "8d", 0.143, 0.5663, 0.0667]], "relaxed_in": "r²SCAN", "starting_structure": "a measured one from the Crystallography Open Database", "slab": {"atoms": 72, "thickness_A": 17.2, "surface_cell": {"a": 6.94, "b": 11.67, "gamma": 90.0}}}, "ground_state": {"method": "r²SCAN", "program": "our DFT code", "energy_above_hull_meV_per_atom": 0, "magnetic_order_without_4f_moments": "none"}, "run_times": {"this_property": ["The learned potential PET-OMat, first guess at the structure, which DFT may not use (24 atoms): 9 s on 4 vCPUs (Intel Xeon).", "The learned potential PET-OMat, screening and relaxations of candidate slabs, 3 runs (at most 128 atoms): from 2.9 min (1 face) to 10 min (13 faces) on 16 vCPUs (Intel Xeon), summing to 16 min.", "Our DFT code, r²SCAN relaxation in a fixed cell, 6 runs (6 k-points, cell with vacuum): from 27 s (48 atoms, 6 steps) to 3.0 min (144 atoms, 8 steps) on 16 vCPUs (AMD EPYC), summing to 8.4 min.", "Our DFT code, r²SCAN single point, 9 runs: from 13 s (48 atoms, 18 k-points) to 1.9 min (144 atoms, 6 k-points, cell with vacuum) on 16 vCPUs (AMD EPYC), summing to 4.9 min.", "Our DFT code, r²SCAN single point, 3 runs: from 16 s (24 atoms, 36 k-points) to 41 s (48 atoms, 4 k-points, cell with vacuum) on 4 vCPUs (AMD EPYC), summing to 75 s.", "Our DFT code, r²SCAN single point with band energies, 3 runs (cell with vacuum): from 41 s (72 atoms, 9 k-points, bands at 14 k-points) to 5.5 min (144 atoms, 6 k-points, bands at 17 k-points) on 16 vCPUs (AMD EPYC), summing to 7.0 min.", "Our DFT code, r²SCAN single point with band energies, 2 runs (24 atoms, bands at 1 k-point): 11 s (3×3×3 k-mesh) and 12 s (18 k-points) on 4 vCPUs (AMD EPYC).", "Our DFT code, HSE06 single point with band energies (24 atoms, 18 k-points, bands at 3 k-points): 2.6 min on 16 vCPUs (AMD EPYC).", "Our DFT code, HSE06 single point, 2 runs (48 atoms, 4 k-points, cell with vacuum): 22 to 84 min each on 16 vCPUs (AMD EPYC).", "Our DFT code, HSE06 single point (96 atoms, 2 k-points, cell with vacuum): 24 min on 32 vCPUs (AMD EPYC).", "Together these used 52 vCPU-hours.", "These runs were for 3 cuts of its faces together."]}}